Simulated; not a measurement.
{"step": "CH2N* → CH2* + N*", "face": "Ru(0001)", "about": "Part of a network of reactions for the thermal atomic layer deposition of Ru on itself. The slab was cut from the crystal at rev-vdW-DF2's lattice (a = 2.711, c = 4.276 Å), and is 6.4 Å thick, with its lowest 50% of atoms held. In rev-vdW-DF2's tests of this slab with Cl, CO and an adatom, a finer k-mesh than the energies' moved an energy of adsorption by up to 0.01 eV (0.5%), a wider cell (where the site was the same) by 0.01 eV (0.6%), and more held layers by 0.07 eV (3.3%), where the percentages are of those energies' mean size.", "method": "Plane-wave PAW DFT in our DFT code. rev-vdW-DF2 made the structures and vibrations, from starts that learned potentials proposed, and r²SCAN+rVV10, optB88-vdW and RPBE are single points on those structures. optB88-vdW is close kin to rev-vdW-DF2, so their agreement shows little, and RPBE has no dispersion, so it binds large fragments too weakly. A star marks what is adsorbed. Each fragment is alone in its cell on a clean face, where a film that grows is crowded and rough. Energies are electronic, with no zero-point energy unless they say so. The slab is Ru64, with its lowest 32 atoms held, in a cell of 1.02 nm² by 22.5 Å, with a dipole correction. Its k-mesh is 2×2 shifted for structures and 3×3 shifted for energies, which are extrapolated from a Gaussian smearing of 0.2 eV. Each energy had a search for lower electronic states. rev-vdW-DF2's also tested for a magnet, and the other methods have spin only where it found one. Wavenumbers are with the slab held still, so by the reduced mass the stretch of a bond to one of its atoms is too low, by up to about half where that atom is much the lighter. Reactants and products are each at their lowest found, and apart, from runs that aren't among those timed here. Atoms count as bonded within 1.22 times the sum of their covalent radii plus 0.1 Å, and hollows of different stacking aren't told apart.", "search": "The learned potential PET-MAD began 18 scans and 40 guesses with the bonds half made, and refined the lowest, which it also tried at 24 other places. Another learned potential climbed from 32 copies of the lowest tops. DFT tried 4 of the lowest paths, and a lower one may exist. Moves between sites and conformers are taken to be faster than the step. One calculator jumped between all these structures, which is the likely cause of any warning on its trajectory's energy.", "known_errors": ["Against 15 barriers of small molecules on Ru, Rh, Ir and NiAl, derived from measurements (three are those of functionals that match molecular beams, one of them RPBE), the mean absolute error was 0.41 eV (46% of the mean size) in rev-vdW-DF2, 0.50 (55%) in r²SCAN+rVV10, 0.35 (39%) in optB88-vdW and 0.16 (18%) in RPBE. On average rev-vdW-DF2 put the 7 from the gas 0.56 eV (77%) too low, the 5 splittings on the surface 0.29 eV (31%) too low and the 3 recombinations 0.28 eV (22%) too high. In rev-vdW-DF2, 29 differences between them of over 0.2 eV (0.87 on average) were 58% off, and 86% had the right sign. So rev-vdW-DF2 missed our pass mark (0.2 eV and 25%, with differences under 50% off and 85% right in sign). RPBE met it. Trends between faces are barely tested. No measured case had a halogen, a precursor or a large ligand, or was on Mo or a silicide.", "A random 162 steps were searched again on PET-MAD alone, about three times as hard and from another seed. In rev-vdW-DF2 its top was over 0.1 eV lower (about 14% of a typical barrier) in 24, and that much higher in 11. Only 10 of the lower ones were converged saddles that lead to the products, and those were at most 0.5 eV lower.", "As a test of the program alone, VASP made r²SCAN+rVV10 single points on the same structures for 1099 steps of smaller fragments without spin. Its barriers differed from our DFT code's by a mean 0.004 eV (0.6% of their mean size), and by at most 0.03."], "outcome": "The top is a saddle that was converged on DFT's forces, with a negative curvature along its mode. DFT relaxations from its two sides gave the structures before and after it. Those could stop at 0.05 eV/Å, so either may be a shelf and no true minimum.", "top_above_the_reactants_eV": {"rev-vdW-DF2": 1.43, "r²SCAN+rVV10": 1.47, "optB88-vdW": 1.45, "RPBE": 1.49, "range": "0.06 eV, 4% of their mean size (0.04 eV without RPBE)"}, "reaction_energy_eV": {"rev-vdW-DF2": -0.39, "r²SCAN+rVV10": -0.51, "optB88-vdW": -0.31, "RPBE": -0.3, "range": "0.21 eV, 56% of their mean size (0.20 eV without RPBE)", "signs": "agree"}, "rates": {"about": "By transition-state theory, at kT/h over the highest in free energy of the top and the two sides, with no tunnelling, diffusion or count of equivalent paths. Where two fragments meet, a constant is per site, and is to be multiplied by both coverages. The adsorbate's atoms vibrate harmonically on a rigid slab, with imaginary modes and those under 50 cm⁻¹ raised to that, which understates the entropy of what is loosely bound.", "°C": [200, 300, 400], "forward": {"rev-vdW-DF2_zero_point_change_to_the_top_eV": -0.12, "rev-vdW-DF2_prefactor_over_the_top_at_300_°C_per_s": "1.7e+13", "log10_rate_constant_per_s": {"rev-vdW-DF2": [-0.9, 1.7, 3.5], "r²SCAN+rVV10": [-1.3, 1.3, 3.2], "optB88-vdW": [-1.1, 1.5, 3.3], "RPBE": [-1.5, 1.2, 3.0], "range": [0.6, 0.5, 0.5], "range_without_RPBE": [0.4, 0.4, 0.3]}}, "backward": {"rev-vdW-DF2_zero_point_change_to_the_top_eV": 0.02, "rev-vdW-DF2_prefactor_over_the_top_at_300_°C_per_s": "1.9e+13", "log10_rate_constant_per_s": {"rev-vdW-DF2": [-6.4, -2.9, -0.5], "r²SCAN+rVV10": [-8.2, -4.4, -1.7], "optB88-vdW": [-5.8, -2.4, 0.0], "RPBE": [-6.0, -2.6, -0.2], "range": [2.4, 2.0, 1.7], "range_without_RPBE": [2.4, 2.0, 1.7]}}}, "in_rev-vdW-DF2": {"apart": {"CH2N*": "C to 1 Ru; N to 3 Ru", "CH2*": "C to 3 Ru; H to 1 Ru", "N*": "N to 3 Ru"}, "along_the_path": {"before": {"eV_against_the_top_on_the_structures_mesh": -1.45, "parting_C1–N4_Å": 1.37, "bonded": "C to 1 Ru; N to 3 Ru"}, "top": {"eV_against_the_top_on_the_structures_mesh": 0.0, "parting_C1–N4_Å": 1.89, "bonded": "C to 2 Ru; N to 3 Ru"}, "after": {"eV_against_the_top_on_the_structures_mesh": -1.64, "parting_C1–N4_Å": 2.89, "bonded": "C to 3 Ru; H to 1 Ru; N to 3 Ru"}}, "at_the_top": {"bonds_to_the_slab_Å": {"C1–Ru(s)": [2.12, 2.32], "N4–Ru(s)": [1.96, 1.97, 2.0]}, "own_bonds_Å": {"C1–H2": 1.1, "C1–H3": 1.1}, "bader_charge_e": -0.93, "bader_charges_e": {"C1": -0.23, "H2": 0.09, "H3": 0.06, "N4": -0.85}, "work_function_eV": {"clean": 5.3, "with_it": 5.01}, "d_band_centre_of_the_bonded_atoms_when_clean_eV": -1.46, "largest_move_of_a_slab_atom_Å": 0.13, "wavenumbers_cm-1": "483i 117 289 409 460 474 499 691 923 1316 2918 3014", "structure_Å": "C1 0.00 0.00 1.79; H2 0.42 -0.75 2.47; H3 -0.53 0.76 2.39; N4 -1.35 -1.14 1.13; Ru(s) 1.23 0.40 0.11; Ru(s) -1.46 0.49 0.05; Ru(s) -2.85 -1.97 0.10; Ru(s) 0.00 -2.03 0.03"}}, "run_times": ["a search for a fragment's poses with the learned potential PET-MAD (68 atoms): 89 s on 16 vCPUs (AMD EPYC).", "a search for a step's saddles with the learned potential PET-MAD (68 atoms): 558 s on 16 vCPUs (AMD EPYC).", "rev-vdW-DF2 search for a saddle and its ends in our DFT code, with the learned potential PET-MAD choosing the steps, 2 runs (68 atoms): 421 to 453 s each on 16 vCPUs (AMD EPYC).", "rev-vdW-DF2 relaxation of a slab in our DFT code (64 atoms): 29 s on 16 vCPUs (AMD EPYC).", "rev-vdW-DF2 single point on a slab in our DFT code, with a search for lower electronic states, 3 runs (64 to 68 atoms): 16 to 310 s each on 16 vCPUs (AMD EPYC).", "r²SCAN+rVV10 single point on a slab in our DFT code, with a search for lower electronic states, 2 runs (64 to 68 atoms): 113 to 130 s each on 16 vCPUs (AMD EPYC).", "optB88-vdW single point on a slab in our DFT code, with a search for lower electronic states, 2 runs (64 to 68 atoms): 32 to 56 s each on 16 vCPUs (AMD EPYC).", "RPBE single point on a slab in our DFT code, with a search for lower electronic states, 2 runs (64 to 68 atoms): 24 to 31 s each on 16 vCPUs (AMD EPYC).", "searches for saddles and their ends with a learned potential, and not DFT (68 atoms): 14 s on one shared H100.", "rev-vdW-DF2 force constants of an adsorbate by finite differences in our DFT code (68 atoms): 262 s on 16 vCPUs (AMD EPYC)."]}